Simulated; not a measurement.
{"title": "Selective deposition: Ru(tmm)(CO)₃ [tricarbonyl(trimethylenemethane)ruthenium] on a layer of the inhibitor aniline on Mo(110), with half a layer of O in threefold hollows (2×1)", "layer": {"each_molecule_binds_by": "aniline → C₆H₆N* + ½ H₂", "molecules_in_the_full_cell": 7, "molecules_per_nm2": 3.9, "note": "The layer is taken as given here, whether or not it would form and last at a process's temperature."}, "notation": "A star marks what is bound to the surface, and an inhibitor's group is written as its formula in square brackets.", "series": [{"series": "Selective deposition: Ru(tmm)(CO)₃ [tricarbonyl(trimethylenemethane)ruthenium] on a layer of aniline on each surface", "what_changes": "the surface"}, {"series": "Selective deposition: each precursor on a layer of aniline on Mo(110), with half a layer of O in threefold hollows (2×1)", "what_changes": "the precursor"}, {"series": "Selective deposition: Ru(tmm)(CO)₃ [tricarbonyl(trimethylenemethane)ruthenium] on a layer of each inhibitor on Mo(110), with half a layer of O in threefold hollows (2×1)", "what_changes": "the inhibitor"}], "method": {"slab": "The slab was cut from the bulk crystal, with 4 atomic layers. The lowest 2 are held at the bulk's places. Its pattern was then repeated in a wider cell. Learned potentials proposed the layer's packing. For this record DFT relaxed all but the 52 held atoms of the slab's 208 (Mo₁₀₄C₄₂H₄₂N₇O₁₃), in a periodic cell of 13.70 by 14.32 Å at 112° (1.82 nm²) that is 30 Å high. Those atoms and that height are the full layer's.", "dft": "Plane-wave PAW DFT, with a cutoff of 540 eV (around which the plane waves fade out), a 2×2 mesh of k-points shifted from Γ by 0.5 and 0.5 of a step, Gaussian smearing of 0.2 eV and a dipole correction. Each gas is one molecule in a box, at the same cutoff. Structures were converged on r²SCAN+rVV10's own forces, to 0.05 eV/Å, or at worst 0.1, unless a doubt says otherwise, by our optimiser, in which a learned potential only chooses the next point. Each energy is then a single point with a search for lower electronic states, magnetic ones included. The values in optB88-vdW and rev-vdW-DF2 are such single points on r²SCAN+rVV10's structures, and not those methods' own minima or saddles.", "search": "The structures were proposed by the potential PET-MAD (PET-MAD-S 1.6, learned from r²SCAN without spin), with D3(BJ) added. For binding, the whole precursor was dropped on the layer from up to 24 starts, and the lowest were briefly annealed with the layer. A reaction's own start counts as bound too, unless the potential's way in to it has a hump that would hinder it. A lower start behind such a hump is noted, or listed as a reaction if it binds by over 1.8 eV. Each search's energies count from the lowest, in DFT, of a few forms of the layer alone, among them any lower one that it had itself made. These reactions were searched, unless a note says otherwise: the sort that is fastest on the clean face and up to two others, at the roomiest places that the layer leaves, and the likeliest of a few sorts of attack on the inhibitor. For each, the precursor was lowered into the layer from up to 24 starts, held with its bonds half made, and annealed. The lowest structures were climbed to saddles, or scanned along those bonds. Where the top was low, the precursor was also drawn back out by stages, to look for a higher point on its way in. DFT then converged the best path's top and its products, but didn't follow the path between them. A saddle has a negative curvature in DFT along the reacting bonds, and may have soft unstable motions besides. Where none was reached, the top is a structure that springs held, without the springs' energy, which can lie above or below the true saddle. Where the way in has a top too, the values are for the one whose free energy at 500 K is estimated to be higher, and each rate takes whichever is higher by its own method and temperature. A second learned potential also annealed some of the best structures, and its structure is used where DFT found that clearly lower. A lower pose or path, or another reaction altogether, may exist.", "warnings": "The optimiser's points go through the program's interface for dynamics, which can warn of a trajectory's energy whenever the search jumps to an unrelated structure. A real change of electronic state at a given structure shows against its single point, and is then listed as a doubt.", "states": "All of these are r²SCAN+rVV10's, unless a key names another method. An atom's number is its place in the cell, and a bonded neighbour is any atom within about 1.3 times the sum of the covalent radii, which at a saddle can be a mere contact. Energies count from the surface before the step, with any arriving gas far away. The dipole is the whole cell's, and is positive where its positive end is on top. The room above a site is the mean distance to the inhibitors' nearest heavy atom from points 1.5, 3 and 4.5 Å above it, each counted up to 6 Å. Positions are those of the precursor and the atoms that hold it, with the vacuum along +z.", "rates": "Rates are by transition-state theory, from each named method's energies on r²SCAN+rVV10's structures, with a value for each temperature. The spread is the range of the methods' logarithms. rev-vdW-DF2 and optB88-vdW are close kin, so their agreement shows little. Gases are ideal, with their translation, rigid rotation, symmetry number and spin. Estimated vibrations come from a rule of ours, which turns a gas's rigid motions into soft vibrations and is fitted to calculated ones, so their prefactors are only typical ones. On 919 calculated states, most of them outside that fit, it misses the free energy's thermal part by 12% on average (about 13-fold in a rate at 280 °C), and by far more with bulky ligands, so it's shifted to match a like calculated state where there is one. For a bulky precursor that is bonded or reacting on an insulator's layer, that shift instead comes from fits of ours to how tightly its structure is held, made on about 4,000 calculated states. With each face left out in turn, they miss those states' thermal part by 5% on average (about threefold in a rate at 250 °C). They're less sure in the most crowded states, and at a top that is no saddle. On a conductor's layer the same fits are used, and are less sure, since they were made on insulators. They're corrected there by half of their mean miss on the clean face, for that precursor or else for others. Every site is taken to cover 0.2 nm², to match the calculated one, to ignore its neighbours and to trap each molecule that strikes it while it's empty. Desorption follows from that by detailed balance. “At once” marks a constant over kT/h, about 10¹³ s⁻¹, where this theory fails and no spread is given. A reaction's rate is how fast an unreacted site is converted for good, if that were its only reaction. A product can fall back until its by-product leaves, or until a further step uses it up, which is assumed to take a second. Only the time that a site spends unreacted is counted, so a rate can exceed that step's. The rate includes the wait for a molecule, so it can't exceed the collisions, and methods that all reach that limit may still differ on the barrier. Tunnelling, other conformers and a weakly bound molecule's free gliding are left out, so the spread isn't the whole error. These are single steps on an ideal face, and not rates of growth."}, "known_errors": ["This method's transition states missed our check against measurements: r²SCAN+rVV10 put 18 of 19, mostly of small molecules on silicon and metals, lower against the gas than experiments do, and was off by 0.38 eV on average (76% of their mean size, or 3.7 decades in a rate at 250 °C), and rev-vdW-DF2 by 0.30 eV (59%). A second check judged r²SCAN+rVV10's mean errors by pass marks that we fixed beforehand. Its measurements are mostly of small molecules, and its desorptions mostly of weakly bound ones, near 200 K. The 55 free-energy barriers to desorption from metals were 22% off, mostly too high, which passes, but is no better than guessing one value for all (rev-vdW-DF2 was 30% off, mostly too low, and misses). Without Au and Ag r²SCAN+rVV10's error is 32%, which would miss. The 31 on bare oxides and graphite were 18% off, which passes (rev-vdW-DF2 was 29% off, and misses). The 20 prefactors of desorption were 1.5 decades off, mostly too high, which only just passes, but is no better than guessing one value for all. The 16 free-energy barriers to a first reaction on metals were 26% off, mostly too low, which misses (rev-vdW-DF2 was 26% off, mostly too low, and misses). The 14 free-energy barriers to a layer's decomposition on metals were 51% off, mostly too high, which misses, and is no better than guessing one value for all (rev-vdW-DF2 was 50% off, and misses). The worst was four times too high, in a perfect layer that left its fragments no free site, and 3 more layers gave no value. The 10 chances that a precursor reacts at a collision were 4.2 decades off, too high in 8, which misses, and is no better than guessing one value for all (rev-vdW-DF2 was 4.0 decades off, too high in 8, and misses). About half of those references are our estimates from the dose that saturates a face, whereas the calculation is for its best site. The 12 chances that H₂ or CH₄ reacts at a collision with a metal were 1.6 decades off, too high in 12, which passes (rev-vdW-DF2 was 1.0 decades off, too high in 10, and passes). The 43 full layers' densities were 27% off, which misses. On metals the outcome was right for 42 of 43 molecules that react on heating, and 18 of 27 that leave whole, which misses. Another 5 of its slowest cases hadn't ended. No rate was checked for a precursor of Mo, Ru or Hf, on a native oxide, or for any precursor on a layer.", "The layer is one packing in a small periodic cell, on an ideal slab, and a missing molecule repeats in every cell. A real layer has a range of gaps, and boundaries and dirt, and can spread aside to make room. A co-reactant can also change it, as by hydrolysing a silane's remaining ligands. So these numbers don't say whether a real film grows. No barrier in a layer has been checked against a measurement.", "Forty cases on layers were searched again, from another seed and with twice the effort. In r²SCAN+rVV10, 76 bound states moved by 0.06 eV on average (5% of the binding), and three were lower by 0.2 to 0.9 eV. 126 reactions' tops moved by 0.15 eV (13% of their mean distance from the gas's level): 12 were lower by 0.2 to 1.3 eV, and 14 higher by 0.2 to 1.0. So the fastest rate at 250 °C moved over a hundredfold on 17 of 75 faces. Both searches share their potentials and their rules for sites, and can miss the same path.", "Outside the rates, energies are electronic ones, extrapolated to no smearing, with no zero-point, thermal or entropy terms and no spin–orbit coupling. They hold for this slab and coverage, and the slab's size wasn't varied for this case.", "These are calculated steps on ideal slabs, and no forecast of whether or where a film grows, even where the methods agree. A rule that we built on such steps called 22 of 50 published cases of selective deposition rightly (44%), where always saying “no selectivity” gets 25."], "doubts": ["The pattern of O is borrowed from W(110)."], "on_the_full_layer": {"the_layer_alone": {"room_above_the_roomiest_site_Å": 2.4, "work_function_eV": 3.95, "dipole_e_Å": 0.8}, "binding": {"value": {"quantity": "adsorption energy of the whole precursor, which is negative where it binds", "eV": {"r²SCAN+rVV10": -0.47, "optB88-vdW": -0.58, "rev-vdW-DF2": -0.37}, "agreement": "The slab's 3 methods with dispersion agree on the sign, and span 0.21 eV, or 45% of r²SCAN+rVV10's value."}, "held_by": "no bond or hydrogen bond, going by distances", "shortest_distances_Å": {"its O to an inhibitor's H": 2.32}, "height_of_its_Ru_above_the_undisturbed_layer's_highest_heavy_atom_Å": 2.4, "bader_charge_of_the_bound_molecule_e": -0.03}, "reactions": [{"sort": "a reaction in which its Ru–C bond parts", "equation": "Ru(tmm)(CO)₃ → RuC₆H₆O₂* + CO*"}, {"sort": "scission of its Ru–CO bond", "equation": "Ru(tmm)(CO)₃ → Ru(tmm)(CO)₂* + CO*", "outcome": "Its products didn't keep their bonds as DFT relaxed them."}], "not_searched": ["No attack on the inhibitor was searched, since none of the usual sorts suits it and this precursor.", "The clean face's reaction Ru(tmm)(CO)₃ → C₇H₅O₃Ru* + H*, by C–H scission, on the face's metal atoms wasn't searched here.", "The clean face's reaction Ru(tmm)(CO)₃ → Ru(CO)₃* + tmm* wasn't searched here."], "rates": {"celsius": [150, 250, 350], "gas_pressure_Pa": 10, "log10_collisions_with_a_site_per_second": [4.2, 4.2, 4.1], "the_whole_molecule": {"vibrations": "estimated", "entropy_of_adsorption_J_per_mol_K_at_250_C_and_1_bar": -184, "desorption": {"log10_rate_constant_per_second": {"r²SCAN+rVV10": ["at once", "at once", "at once"], "rev-vdW-DF2": ["at once", "at once", "at once"], "optB88-vdW": [12.0, "at once", "at once"]}}, "log10_share_of_sites_taken_if_it_did_not_react": {"r²SCAN+rVV10": [-9.1, -10.0, -10.5], "rev-vdW-DF2": [-10.3, -10.9, -11.3], "optB88-vdW": [-7.8, -8.9, -9.7], "spread": [2.5, 2.0, 1.6]}}, "reactions": [{"equation": "Ru(tmm)(CO)₃ → RuC₆H₆O₂* + CO*"}]}}, "on_the_layer_with_one_molecule_missing": {"the_layer_alone": {"room_above_the_roomiest_site_Å": 2.9, "work_function_eV": 4.08, "dipole_e_Å": 0.67}, "binding": {"value": {"quantity": "adsorption energy of the whole precursor, which is negative where it binds", "eV": {"r²SCAN+rVV10": -0.61, "optB88-vdW": -0.74, "rev-vdW-DF2": -0.48}, "agreement": "The slab's 3 methods with dispersion agree on the sign, and span 0.26 eV, or 43% of r²SCAN+rVV10's value."}, "held_by": "no bond or hydrogen bond, going by distances", "shortest_distances_Å": {"its O to an inhibitor's H": 2.34}, "height_of_its_Ru_above_the_undisturbed_layer's_highest_heavy_atom_Å": 1.6, "bader_charge_of_the_bound_molecule_e": -0.03}, "reactions": [{"sort": "a reaction in which its Ru–C bond parts", "equation": "Ru(tmm)(CO)₃ → RuC₆H₆O₂* + CO*"}, {"sort": "scission of its Ru–CO bond", "equation": "Ru(tmm)(CO)₃ → Ru(tmm)(CO)₂* + CO*", "outcome": "Its products didn't keep their bonds as DFT relaxed them."}], "not_searched": ["No attack on the inhibitor was searched, since none of the usual sorts suits it and this precursor.", "The clean face's reaction Ru(tmm)(CO)₃ → C₇H₅O₃Ru* + H*, by C–H scission, on the face's metal atoms wasn't searched here.", "The clean face's reaction Ru(tmm)(CO)₃ → Ru(CO)₃* + tmm* wasn't searched here."], "rates": {"celsius": [150, 250, 350], "gas_pressure_Pa": 10, "log10_collisions_with_a_site_per_second": [4.2, 4.2, 4.1], "the_whole_molecule": {"vibrations": "estimated", "entropy_of_adsorption_J_per_mol_K_at_250_C_and_1_bar": -184, "desorption": {"log10_prefactor_per_second_at_250_C": 17.6, "arrhenius_activation_energy_eV_at_250_C": {"r²SCAN+rVV10": 0.49, "optB88-vdW": 0.63}, "log10_rate_constant_per_second": {"r²SCAN+rVV10": [11.7, 12.8, "at once"], "rev-vdW-DF2": ["at once", "at once", "at once"], "optB88-vdW": [10.0, 11.5, 12.4]}}, "log10_share_of_sites_taken_if_it_did_not_react": {"r²SCAN+rVV10": [-7.4, -8.6, -9.4], "rev-vdW-DF2": [-9.0, -9.9, -10.5], "optB88-vdW": [-5.8, -7.3, -8.3], "spread": [3.2, 2.6, 2.2]}}, "reactions": [{"equation": "Ru(tmm)(CO)₃ → RuC₆H₆O₂* + CO*"}]}}, "run_times": ["annealing of the layer with the learned potential PET-MAD and D3(BJ), 2 runs (195 to 208 atoms): 621 to 691 s each on 16 vCPUs (AMD EPYC).", "search for the precursor's poses on the layer with the learned potential PET-MAD and D3(BJ), 2 runs (212 to 225 atoms): 1,130 to 1,439 s each on 16 vCPUs (AMD EPYC).", "search for the precursor's reaction in the layer with the learned potential PET-MAD and D3(BJ), 4 runs (212 to 225 atoms): 3,077 to 3,747 s each on 16 vCPUs (AMD EPYC).", "r²SCAN+rVV10 relaxation of a molecule in the DFT code, with the learned potential PET-MAD choosing the steps (17 atoms): 42 s on 8 vCPUs (AMD EPYC).", "r²SCAN+rVV10 single point of a molecule in the DFT code, with a search for lower electronic states (17 atoms): 45 s on 8 vCPUs (AMD EPYC).", "r²SCAN+rVV10 relaxation, with the learned potential PET-MAD choosing the steps, 9 runs (212 to 225 atoms): 171 to 1,916 s each on 32 vCPUs (AMD EPYC, Intel Xeon).", "anneals by molecular dynamics, and relaxations with a learned potential, and not DFT, 6 runs (212 to 225 atoms): 65 to 180 s each on one shared H100.", "r²SCAN+rVV10 single point, with a search for lower electronic states, 8 runs (195 to 225 atoms): 658 to 1,112 s each on 32 vCPUs (AMD EPYC, Intel Xeon).", "r²SCAN+rVV10 relaxation, with the learned potential PET-MAD choosing the steps, 5 runs (195 to 208 atoms): 137 to 5,798 s each on 16 vCPUs (AMD EPYC, Intel Xeon).", "r²SCAN+rVV10 search for a saddle in the DFT code, with the learned potential PET-MAD choosing the steps, 4 runs (212 to 225 atoms): 1,378 to 2,307 s each on 32 vCPUs (AMD EPYC, Intel Xeon).", "rev-vdW-DF2 single point, with a search for lower electronic states, 8 runs (195 to 225 atoms): 308 to 1,004 s each on 32 vCPUs (AMD EPYC, Intel Xeon).", "optB88-vdW single point, with a search for lower electronic states, 8 runs (195 to 225 atoms): 271 to 1,009 s each on 32 vCPUs (AMD EPYC, Intel Xeon).", "rev-vdW-DF2 single point of a molecule in the DFT code, with a search for lower electronic states (17 atoms): 36 s on 8 vCPUs (AMD EPYC).", "optB88-vdW single point of a molecule in the DFT code, with a search for lower electronic states (17 atoms): 38 s on 8 vCPUs (AMD EPYC)."]}